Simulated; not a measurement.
{"series": "W on Si's site in 3C-SiC, at each charge, as a scatterer of heat", "what_changes": "the charge", "about": "These values are gathered from the members' own records, and the series may have further members that aren't given here. A pair of members is compared in the methods that have both. The methods disagree on it if two put it in opposite orders, each by more than any stated margin, and it's otherwise too close to tell if one is within that margin. Signs are counted likewise. A percentage is null where the mean size is within the margin. Agreement between methods doesn't show that they're right.", "quantities": [{"quantity": "the thermal resistivity that 1e20 defects per cm³ add at 300 K, in m K/kW", "methods_and_checks": ["Each value is from VASP's force constants in that method, our T-matrix for one defect, and phono3py's Boltzmann equation, with our own sum over the three lowest branches. HSE06 and PBEsol take part of their force constants from r²SCAN, so the three aren't independent. Scattering by free carriers is left out, and for dopants that give them the measured added resistivity is typically four times r²SCAN's. For other impurities r²SCAN's is typically off by a factor of 1.6, either way. Both missed our pass mark of 1.5. Defects nearly always lower the conductivity, so the tally of signs says little here."], "members": [{"member": "a charge of +2", "r²SCAN": 5.25, "HSE06": 5.16, "PBEsol": 5.62}, {"member": "a charge of +1", "note": "It's rough in r²SCAN and HSE06, for a reason that its own record gives.", "r²SCAN": 5.6, "HSE06": 5.31}, {"member": "a charge of 0", "note": "It's rough in PBEsol, for a reason that its own record gives.", "r²SCAN": 4.15, "HSE06": 4.02, "PBEsol": 4.56}], "agreement": {"all methods": {"on_each_member's_sign": {"agree": 3, "disagree": 0}, "on_each_pair's_order": {"agree": 3, "disagree": 0}}, "HSE06 against r²SCAN": {"on_each_member's_sign": {"agree": 3, "disagree": 0}, "on_each_pair's_order": {"agree": 3, "disagree": 0}, "mean_difference": -0.17, "mean_absolute_difference_as_percent_of_the_mean_size": 3.4, "mean_absolute_difference_in_changes_between_members_as_percent_of_their_mean_size": 13.8}, "PBEsol against r²SCAN": {"on_each_member's_sign": {"agree": 2, "disagree": 0}, "on_each_pair's_order": {"agree": 1, "disagree": 0}, "mean_difference": 0.39, "mean_absolute_difference_as_percent_of_the_mean_size": 8.3, "mean_absolute_difference_in_changes_between_members_as_percent_of_their_mean_size": 3.6}}}, {"quantity": "the fall in the conductivity, as a mean over directions, at 300 K with 1e20 defects per cm³, in per cent", "methods_and_checks": ["Each value is from VASP's force constants in that method, our T-matrix for one defect, and phono3py's Boltzmann equation, with our own sum over the three lowest branches. HSE06 and PBEsol take part of their force constants from r²SCAN, so the three aren't independent. Scattering by free carriers is left out, and for dopants that give them the measured added resistivity is typically four times r²SCAN's. For other impurities r²SCAN's is typically off by a factor of 1.6, either way. Both missed our pass mark of 1.5. Defects nearly always lower the conductivity, so the tally of signs says little here."], "members": [{"member": "a charge of +2", "r²SCAN": 71.5, "HSE06": 72.7, "PBEsol": 72.2}, {"member": "a charge of +1", "note": "It's rough in r²SCAN and HSE06, for a reason that its own record gives.", "r²SCAN": 72.8, "HSE06": 73.3}, {"member": "a charge of 0", "note": "It's rough in PBEsol, for a reason that its own record gives.", "r²SCAN": 66.4, "HSE06": 67.5, "PBEsol": 67.9}], "agreement": {"margin": 1.0, "all methods": {"on_each_member's_sign": {"agree": 3, "disagree": 0}, "on_each_pair's_order": {"agree": 2, "disagree": 0, "too_close_to_tell": 1}}, "HSE06 against r²SCAN": {"on_each_member's_sign": {"agree": 3, "disagree": 0}, "on_each_pair's_order": {"agree": 2, "disagree": 0, "too_close_to_tell": 1}, "mean_difference": 0.933, "mean_absolute_difference_as_percent_of_the_mean_size": 1.3, "mean_absolute_difference_in_changes_between_members_as_percent_of_their_mean_size": 10.9}, "PBEsol against r²SCAN": {"on_each_member's_sign": {"agree": 2, "disagree": 0}, "on_each_pair's_order": {"agree": 1, "disagree": 0}, "mean_difference": 1.1, "mean_absolute_difference_as_percent_of_the_mean_size": 1.6, "mean_absolute_difference_in_changes_between_members_as_percent_of_their_mean_size": 15.7}}}, {"quantity": "the guest's mean stiffness against being moved alone, as a change in per cent from that of the atom that it replaces", "methods_and_checks": ["Each value is from VASP's force constants in that method, our T-matrix for one defect, and phono3py's Boltzmann equation, with our own sum over the three lowest branches. HSE06 and PBEsol take part of their force constants from r²SCAN, so the three aren't independent. Scattering by free carriers is left out, and for dopants that give them the measured added resistivity is typically four times r²SCAN's. For other impurities r²SCAN's is typically off by a factor of 1.6, either way. Both missed our pass mark of 1.5."], "members": [{"member": "a charge of +2", "r²SCAN": 50.0, "HSE06": 51.0, "PBEsol": 51.0}, {"member": "a charge of +1", "note": "It's rough in r²SCAN and HSE06, for a reason that its own record gives.", "r²SCAN": 16.0, "HSE06": 17.0}, {"member": "a charge of 0", "note": "It's rough in PBEsol, for a reason that its own record gives.", "r²SCAN": -10.0, "HSE06": -14.0, "PBEsol": -13.0}], "agreement": {"margin": 2.0, "all methods": {"on_each_member's_sign": {"agree": 3, "disagree": 0}, "on_each_pair's_order": {"agree": 3, "disagree": 0}}, "HSE06 against r²SCAN": {"on_each_member's_sign": {"agree": 3, "disagree": 0}, "on_each_pair's_order": {"agree": 3, "disagree": 0}, "mean_difference": -0.667, "mean_absolute_difference_as_percent_of_the_mean_size": 7.9, "mean_absolute_difference_in_changes_between_members_as_percent_of_their_mean_size": 8.3}, "PBEsol against r²SCAN": {"on_each_member's_sign": {"agree": 2, "disagree": 0}, "on_each_pair's_order": {"agree": 1, "disagree": 0}, "mean_difference": -1.0, "mean_absolute_difference_as_percent_of_the_mean_size": 6.7, "mean_absolute_difference_in_changes_between_members_as_percent_of_their_mean_size": 6.7}}}]}